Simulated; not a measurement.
{"formula": "Cd4As2Br3", "space_group": "Pa-3", "property": "relaxed structure and ground state", "method": {"name": "PBEsol", "program": "VASP 6.6.1", "in_general": "The crystal is relaxed with density functional theory in VASP, a plane-wave PAW code, using PBEsol, a GGA functional, with spin. DFT starts from a learned potential's guess (PET-MAD or PET-OMat) where that lies near the starting structure, and from the starting structure too where the guess goes far. A few collinear magnetic orders are tried wherever a moment survives, and the relaxation keeps the starting symmetry unless such an order lowers it. All this is at 0 K, for perfectly ordered crystals, without zero-point energy, spin–orbit coupling, a Hubbard U or long-range dispersion forces. VASP gives the energies, forces and stresses, and our own optimiser moves the atoms and the cell, with the stress corrected for the finite cutoff."}, "values": {"volume_Å3_per_atom": 27.88, "density_g_per_cm3": 5.55, "formation_energy_eV_per_atom": -0.458, "band_gap_eV": 1.03, "least_direct_gap_eV": 1.03, "magnetic_order": "none"}, "structure": {"cell": {"a": 12.614}, "sites": [["Cd", "8c", 0.2214, 0.2214, 0.2214], ["Cd", "24d", 0.0142, 0.748, 0.4726], ["As", "8c", 0.1044, 0.1044, 0.1044], ["As", "8c", 0.4451, 0.4451, 0.4451], ["Br", "24d", 0.0683, 0.7343, 0.6865]], "relaxed_in": "PBEsol", "starting_structure": "a measured one from the Crystallography Open Database", "before_relaxation": {"space_group": "Pa-3", "cell": {"a": 12.625}, "sites": [["Cd", "8c", 0.2197, 0.2197, 0.2197], ["Cd", "24d", 0.0124, 0.7491, 0.4737], ["As", "8c", 0.1024, 0.1024, 0.1024], ["As", "8c", 0.4452, 0.4452, 0.4452], ["Br", "24d", 0.0683, 0.738, 0.6875]]}}, "measured": ["Measured at 150 K: a = 12.625 Å (Kars et al., Acta Crystallographica E, 2014; COD 2239407). The relaxed volume is 0.3% smaller. In the measured cell, the relaxed fractional coordinates put every atom within 0.05 Å of its measured place."], "notes_on_the_results": {"notes": ["Relaxed Cd₄As₂Br₃: space group Pa-3, 72 atoms in the primitive cell, 27.88 Å³ per atom, 5.55 g/cm³", "Neighbours: Cd1 has 1 As at 2.56 Å and 3 Br at 2.75 Å [CdAsBr₃, with angles of 89 and 126°]. Cd2 has 2 As at 2.54 and 2.56 Å and 2 Br at 2.79 and 2.93 Å [CdAs₂Br₂, with angles of 86 to 139°]. As1 has 4 Cd (3 at 2.54 and 1 at 2.56 Å). As2 has 1 As at 2.40 Å and 3 Cd at 2.56 Å. Br has 3 Cd (1 at 2.75, 1 at 2.79 and 1 at 2.93 Å). The shortest Cd–Cd distance is 3.86 Å.", "Formation energy: −0.458 eV per atom, from hcp Cd (space group P6_3/mmc), grey As (space group R-3m) and solid Br₂ (space group Cmce).", "Magnetism: no moments survive from a start with parallel spins.", "Band gap (PBEsol): 1.03 eV, direct, at Γ."]}, "run_times": {"this_calculation": ["The learned potential PET-MAD, first guess at the structure, which DFT may not use (72 atoms): 17 s on 4 vCPUs (AMD EPYC).", "VASP, PBEsol single point, 2 runs (72 atoms): 14 min (4 k-points, spin-polarised, light settings) and 19 min (3×3×3 k-mesh) on 32 vCPUs (AMD EPYC).", "The learned potential PET-OMat, finite-difference Hessian to precondition DFT's relaxation (72 atoms): 11 s on 4 vCPUs (AMD EPYC).", "VASP, PBEsol relaxation (72 atoms, 2×2×2 k-mesh, 3 steps): 41 min on 32 vCPUs (Intel Xeon).", "VASP, PBEsol single point with band energies (72 atoms, 2×2×2 k-mesh, bands at 8 k-points): 39 min on 32 vCPUs (AMD EPYC).", "Together these used 60 vCPU-hours."]}}